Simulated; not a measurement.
{"formula": "MgInSb", "space_group": "Pnma", "property": "electric field gradients and quadrupole couplings", "method": {"name": "r²SCAN+rVV10", "program": "dft", "known_error": "In our tests on 74 crystals, 83 quadrupole couplings of various elements lay typically 10% from the measured ones, and within 25% four times in five, though small ones can be far off."}, "notes": ["The gradients are for atoms at rest. Vzz is the tensor's principal value of largest size. A coupling is the size of eQVzz/h, for the isotope's tabulated quadrupole moment Q (Stone, IAEA, INDC(NDS)-0833, 2021).", "Spin–orbit coupling is left out, which can move the gradients at and beside In and Sb. In our tests it moved some heavy elements' by next to nothing, and Bi's in Bi₂Se₃ by over half."], "caution": "Some of these results are doubtful; see the notes after them.", "structure": {"cell": {"a": 9.258, "b": 4.748, "c": 7.586}, "sites": [["Mg", "4c", 0.1295, 0.25, 0.0726], ["In", "4c", 0.0554, 0.25, 0.6145], ["Sb", "4c", 0.3204, 0.25, 0.3654]], "relaxed_in": "r²SCAN+rVV10", "starting_structure": "a calculated one from the Alexandria database"}, "values": {"sites": {"Mg": {"Vzz_1e21_V_per_m2": -0.46, "asymmetry": 0.8, "isotope": "25Mg", "quadrupole_coupling_size_MHz": 2.21, "highest_NQR_line_MHz": 0.604}, "In": {"Vzz_1e21_V_per_m2": 1.52, "asymmetry": 0.33, "isotope": "115In", "quadrupole_coupling_size_MHz": 28.3, "highest_NQR_line_MHz": 4.67}, "Sb": {"Vzz_1e21_V_per_m2": -9.77, "asymmetry": 0.68, "Vzz_axis": "towards a neighbouring Mg", "isotope": "121Sb", "quadrupole_coupling_size_MHz": 128, "highest_NQR_line_MHz": 35.8}}}, "ground_state": {"method": "r²SCAN+rVV10", "program": "dft", "energy_above_hull_meV_per_atom": 65, "magnetic_order": "none"}, "notes_on_the_results": {"notes": ["By Löwdin's projections, Sb's p orbital along the axis of Vzz holds 1.59 electrons, and the two across it 1.36 each on average. These counts move charge from anions to cations, so they compare only between sites with like neighbours, and to about 0.03 electron. In our tests such counts followed large changes of a gradient, but not always those of about 10%.", "Where the asymmetry is near 1, Vzz's sign and axis say little.", "The remaining notes are on the crystal's structure and ground state.", "In r²SCAN+rVV10, a gap as narrow as this crystal's is often half the real one, or less."]}, "run_times": {"this_property": ["r²SCAN+rVV10 single point with electric field gradients (12 atoms, 120 k-points): 23 s on 4 vCPUs (AMD EPYC).", "r²SCAN+rVV10 single point (12 atoms, 120 k-points): 27 s on 4 vCPUs (AMD EPYC).", "Together these used 3.3 vCPU-minutes."]}}